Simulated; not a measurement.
{"formula": "HfCrMn", "space_group": "Pm", "property": "relaxed structure and formation energy", "method": {"name": "r²SCAN", "program": "dft", "known_error": "On magnetic metals in our tests, it missed measured formation enthalpies by 0.08 eV per atom and volumes by 2% on average. Its competing phases and elements may have used any of our builds. Put on one zero, their energies agreed within 0.13 meV per atom in nine of ten, but about one magnetic run in fifty ended in another state."}, "notes": ["A learned potential took the relaxation's first steps, and DFT finished it. No distortion of lower symmetry was looked for, except any that an order of spins or orbitals brings, so the crystal may be unstable against one.", "The values with spin–orbit coupling rest on a further run, with no atom moved and the spins started along c. All the others leave it out.", "The hull is built from a list of measured and predicted phases of these elements, in the same method. Most of those were relaxed by a learned potential and then loosely by DFT, which in a few left the potential's cell as it was.", "In our tests the cohesive energies of 22 transition metals missed by 0.4 eV per atom on average, and a compound carries its elements' errors in proportion.", "The states at the Fermi level are averaged over about 0.1 eV.", "A label such as Hf1 counts that element's sites, in the structure's order.", "r²SCAN puts the magnetic metals Cr, Fe and Co too low in energy beside many of their compounds, so one that has been made can seem unstable, most of all where that element is among its competing phases. In our tests, the formation energies of CoSb, Co₂P, Zr₂Co, HfCo₂, FeGe, FeSi and Cr₃Si lay about 0.1 to 0.2 eV per atom above measured ones, but those of Pt's alloys with Cr or Fe (CrPt₃, FePt, FePt₃ and Fe₃Pt) lay about as far below.", "A non-collinear magnetic order, of which none was calculated, may be lower.", "r²SCAN can give a metal moments that are too large, or that the real one lacks, and can choose the wrong order.", "r²SCAN's large moments on Mn made several metals' volumes over 5% too large in our tests."], "structure": {"cell": {"a": 5.096, "b": 8.38, "c": 5.102, "beta": 118.74}, "sites": [["Hf", "2c", 0, 0.1861, 0], ["Hf", "2c", 0.335, 0.313, 0.6631], ["Cr", "1a", 0.4864, 0, 0.5191], ["Cr", "1a", 0.996, 0, 0.5083], ["Cr", "2c", 0.6693, 0.2517, 0.3296], ["Mn", "1a", 0.4941, 0, 0.0062], ["Mn", "1b", 0.3477, 0.5, 0.1516], ["Mn", "1b", 0.8485, 0.5, 0.6523], ["Mn", "1b", 0.8574, 0.5, 0.1409]], "relaxed_in": "r²SCAN", "before_relaxation": {"source": "a guess, made by putting other elements into another crystal's structure, and relaxing or resizing it with learned potentials", "space_group": "Amm2", "cell": {"a": 8.054, "b": 5.118, "c": 8.852}, "sites": [["Hf", "4c", 0.1887, 0, 0], ["Hf", "4c", 0.3103, 0, 0.3366], ["Cr", "4c", 0.2505, 0, 0.6708], ["Cr", "4d", 0, 0.2235, 0.2521], ["Mn", "2a", 0, 0, 0.504], ["Mn", "2b", 0.5, 0, 0.8398], ["Mn", "4e", 0.5, 0.2468, 0.0871]]}}, "values": {"formation_energy_eV_per_atom": -0.052, "energy_above_hull_meV_per_atom": 44, "cohesive_energy_eV_per_atom": 4.41, "band_gap_eV": 0.0, "states_at_fermi_level_per_eV_per_atom": 0.63, "unenhanced_sommerfeld_coefficient_mJ_per_K2_per_mol_of_atoms": 1.48, "density_g_per_cm3": 9.92, "volume_Å3_per_atom": 15.92, "magnetic_order": "ferrimagnetic", "kind_of_order_is_decided_in_this_method": true, "net_moment_μB_per_formula_unit": 0.07, "formation_energy_with_spin_orbit_eV_per_atom": -0.055, "band_gap_with_spin_orbit_eV": 0.0, "states_at_fermi_level_with_spin_orbit_per_eV_per_atom": 0.64, "dimensions_of_bonding": 3, "is_polar": true, "nearest_neighbours_Å": {"Cr–Cr": 2.47, "Cr–Mn": 2.47, "Mn–Mn": 2.47, "Hf–Mn": 2.91}, "neighbours": {"Hf1": "5 Mn at 2.91 to 3.06 Å, 7 Cr at 2.95 to 3.05 Å and 4 Hf at 3.12 to 3.16 Å", "Hf2": "7 Mn at 2.91 to 3.07 Å, 5 Cr at 2.93 to 3.03 Å and 4 Hf (2 at 3.13, 1 at 3.15 and 1 at 3.16 Å)", "Cr1": "2 Mn at 2.47 and 2.64 Å, 4 Cr (1 at 2.47, 1 at 2.62 and 2 at 2.67 Å) and 6 Hf (2 at 2.93, 2 at 3.02 and 2 at 3.05 Å) [icosahedron]", "Cr2": "4 Cr (1 at 2.47, 2 at 2.57 and 1 at 2.62 Å), 2 Mn at 2.59 and 2.61 Å and 6 Hf (2 at 2.95 and 4 at 3.03 Å) [icosahedron]", "Cr3": "4 Mn at 2.53 to 2.66 Å, 2 Cr at 2.57 and 2.67 Å and 6 Hf at 2.95 to 3.05 Å [icosahedron]", "Mn1": "6 Cr at 2.47 to 2.64 Å and 6 Hf (2 at 2.95, 2 at 3.03 and 2 at 3.04 Å) [icosahedron]", "Mn2, Mn3 and Mn4": "4 Mn at 2.47 to 2.63 Å, 2 Cr at 2.53 to 2.66 Å and 6 Hf at 2.91 to 3.07 Å [icosahedron]"}, "lowest_mixture_of_other_formulas": [{"formula": "Hf2CrMn3", "space_group": "R-3m", "share_of_atoms": 0.667, "formation_energy_eV_per_atom": -0.144, "structure_is_from": "Alexandria"}, {"formula": "Cr", "share_of_atoms": 0.222}, {"formula": "Hf", "share_of_atoms": 0.111}], "energy_above_that_mixture_meV_per_atom": 44}, "notes_on_the_results": {"notes": ["The crystal's relaxation began in space group Amm2 with 12 atoms in the primitive cell, and didn't keep that symmetry.", "The formation energy is relative to hcp Hf, antiferromagnetic bcc Cr and antiferromagnetic δ-Mn (lower in r²SCAN than its usual form).", "Another structure of this formula, one from OQMD in space group Imma, lies 6 meV per atom below the crystal. That structure has a formation energy of −0.058 eV per atom and 15.8 Å³ per atom, and is listed with 6 atoms in its primitive cell. On its own mesh of k-points, that structure's gap is zero in r²SCAN."]}, "run_times": {"relaxation_and_ground_state": ["The learned potential PET-OMat, first guess at the structure, which DFT may not use (12 atoms): 10 s on 4 vCPUs (AMD EPYC).", "r²SCAN single point (12 atoms, 75 k-points, spin-polarised): 3.5 min on 4 vCPUs (Intel Xeon).", "r²SCAN single point (12 atoms, 256 k-points, spin-polarised, light settings): 10 min on 16 vCPUs (Intel Xeon).", "r²SCAN relaxation, 10 runs (spin-polarised): from 40 s to 3.1 min (both of those: 12 atoms, 192 k-points, 7 steps) on 16 vCPUs, summing to 18 min.", "r²SCAN single point (12 atoms, 256 k-points, light settings): 45 s on 4 vCPUs (Intel Xeon).", "r²SCAN single point, 84 runs (spin-polarised): from 12 s to 3.8 min (both of those: 12 atoms, 256 k-points, light settings) on 16 vCPUs, summing to 76 min.", "r²SCAN single point with band energies (12 atoms, 480 k-points, bands at 376 k-points, spin-polarised): 3.5 min on 16 vCPUs (Intel Xeon).", "r²SCAN single point with density of states (12 atoms, 108 k-points, 864-point k-mesh for the density of states, spin-polarised): 43 s on 16 vCPUs (AMD EPYC).", "r²SCAN+SOC single point with density of states (12 atoms, 108 k-points, 864-point k-mesh for the density of states): 4.8 min on 16 vCPUs (Intel Xeon).", "Together these used 30 vCPU-hours."]}}